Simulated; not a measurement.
{"formula": "Cs2PbBr2F2", "space_group": "I4/mmm", "property": "refractive index and optical absorption", "method": {"name": "r²SCAN+rVV10 by independent particles, moved to HSE06's gap, without excitons, local fields, phonons or spin–orbit coupling", "program": "dft", "known_error": "In our tests on 54 crystals with direct gaps over 1.2 eV, it missed the refractive index measured below the gap by 3% on average, while Abbe numbers were about a quarter too high, and absorption near the edge was often only half the measured."}, "notes": ["If p, d or f levels of Pb form a band edge, spin–orbit coupling mixes them, which can shrink the spread between polarisations.", "The onsets share the error of HSE06's gap. In our tests on ten halides of Tl or Pb, HSE06 without spin–orbit coupling missed the measured gap by 0.3 eV on average, either way.", "In our tests on five halides of Tl or Pb, HSE06's gap with the coupling was 0.4 to 1.0 eV narrower than the measured one.", "Coordinates of k are in the reciprocal axes of the conventional cell.", "The remaining notes are on the crystal's structure and ground state.", "Without spin–orbit coupling, the gap in r²SCAN+rVV10 of a halide of Tl or Pb is typically about 10% too narrow.", "With spin–orbit coupling a gap in r²SCAN+rVV10 is usually too narrow, so it needn't be nearer the real one than the gap without."], "caution": "Some of these results are doubtful; see the notes after them.", "structure": {"cell": {"a": 4.929, "c": 17.57}, "sites": [["Cs", "4e", 0, 0, 0.3763], ["Pb", "2a", 0, 0, 0], ["Br", "4e", 0, 0, 0.1718], ["F", "4c", 0, 0.5, 0]], "relaxed_in": "r²SCAN+rVV10", "starting_structure": "a calculated one from the Alexandria database"}, "values": {"refractive_index_at_long_wavelengths": 1.8, "electronic_permittivity": 3.24, "refractive_index_at_589_nm": 1.85, "refractive_index_at_589_nm_by_polarisation": {"across c": 1.78, "along c": 1.97}, "birefringence_at_long_wavelengths": 0.168, "birefringence_at_589_nm": 0.197, "abbe_number": 25, "onset_of_direct_absorption_at_1_per_μm_eV": 4.22, "onset_above_band_gap_eV": 0.02, "onset_of_direct_absorption_at_10_per_μm_eV": 5.13, "direct_absorption_at_589_nm_per_μm": 0, "efficiency_of_an_ideal_solar_cell_0.5_μm_thick_by_direct_absorption_percent": 0.0}, "ground_state": {"method": "r²SCAN+rVV10", "program": "dft", "energy_above_hull_meV_per_atom": 40, "magnetic_order": "none"}, "notes_on_the_results": {"notes": ["Every transition is moved up by 0.62 eV, which makes the least direct gap 4.21 eV, as in HSE06. That is also its band gap.", "The transition across r²SCAN+rVV10's least direct gap, at the zone-boundary point k = (0.5, 0.5, 0), is allowed: its Kane energy 2|p|²/m is 1.37 eV, as a mean over polarisations (2.1 across c and 0.00 along c).", "Some polarisation reaches 1 per μm at 4.21 eV, and at 5.08 eV all of them do, a spread of 0.87 eV. By axis, it is first reached at 4.21 eV across c and 5.08 eV along c.", "Up to 11 eV, the mean ε₂, smoothed by 0.1 eV, has peaks of 6.6 at 5.8 eV, 2.6 at 7.8 eV, 3.1 at 8.5 eV and 3.3 at 9.5 eV.", "Spin–orbit coupling, which is left out, narrows the least direct gap by 0.87 eV, and may move the onsets by as much."]}, "run_times": {"this_property": ["HSE06 single point with band energies (7 atoms, 32 k-points, bands at 2 k-points): 12 s on 16 vCPUs (Intel Xeon).", "r²SCAN+rVV10 single point with independent-particle optics (7 atoms, 72 k-points, 68 bands, k·p interpolation between the k-points): 34 s on 4 vCPUs (Intel Xeon).", "r²SCAN+rVV10 single point with independent-particle optics (7 atoms, 72 k-points, 1 k-point for the optics, 19 empty bands): 20 s on 4 vCPUs (Intel Xeon).", "Together these used 6.8 vCPU-minutes."]}}